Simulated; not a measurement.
{"formula": "Ba8IrPt3", "space_group": "R-3m", "property": "relaxed structure and formation energy", "method": {"name": "r²SCAN+rVV10", "program": "our DFT code", "known_error": "On layered crystals in our tests, it missed measured formation enthalpies by 0.08 eV per atom and volumes by 1.9% on average. Its competing phases and elements may have used any of our builds. Put on one zero, their energies agreed within 0.13 meV per atom in nine of ten, but about one magnetic run in fifty ended in another state."}, "notes": ["A learned potential took the relaxation's first steps, and DFT finished it. No distortion of lower symmetry was looked for, except any that an order of spins or orbitals brings, so the crystal may be unstable against one.", "The values with spin–orbit coupling rest on a further run, with no atom moved. All the others leave it out. In our tests on six compounds, our DFT code and VASP differed by 0.01 eV per atom on average in the coupling's effect on the formation energy.", "The hull is built from a list of measured and predicted phases of these elements, in the same method. Most of those were relaxed by a learned potential and then loosely by DFT, which in a few left the potential's cell as it was.", "In our tests the cohesive energies of 22 transition metals missed by 0.4 eV per atom on average, and a compound carries its elements' errors in proportion.", "The states at the Fermi level are averaged over about 0.1 eV.", "A label such as Ba1 counts that element's sites, in the structure's order.", "The formation energy is relative to bcc Ba, fcc Ir and fcc Pt.", "Our list of phases has no other structure of this formula, so none was compared."], "values": {"formation_energy_eV_per_atom": -0.54, "energy_above_hull_meV_per_atom": 21, "cohesive_energy_eV_per_atom": 4.19, "band_gap_eV": 0.0, "states_at_fermi_level_per_eV_per_atom": 0.47, "unenhanced_sommerfeld_coefficient_mJ_per_K2_per_mol_of_atoms": 1.11, "density_g_per_cm3": 5.94, "volume_Å3_per_atom": 43.71, "magnetic_order": "none", "formation_energy_with_spin_orbit_eV_per_atom": -0.49, "band_gap_with_spin_orbit_eV": 0.0, "states_at_fermi_level_with_spin_orbit_per_eV_per_atom": 0.47, "dimensions_of_bonding": 2, "is_polar": false, "nearest_neighbours_Å": {"Ba–Ir": 3.04, "Ba–Pt": 3.09}, "neighbours": {"Ba1": "3 Pt at 3.09 Å", "Ba2": "1 Ir at 3.04 Å and 2 Pt at 3.13 Å", "Ir": "6 Ba at 3.04 Å [octahedron, angles 86 to 94°]", "Pt": "6 Ba (2 at 3.09 and 4 at 3.13 Å) [octahedron, angles 83 to 97°]"}, "lowest_mixture_of_other_formulas": [{"formula": "Ba2Pt", "space_group": "R-3m", "share_of_atoms": 0.536, "formation_energy_eV_per_atom": -0.668, "structure_is_from": "Alexandria"}, {"formula": "Ba3Pt", "space_group": "R-3", "share_of_atoms": 0.286, "formation_energy_eV_per_atom": -0.534, "structure_is_from": "our own calculations"}, {"formula": "Ba8Ir7", "space_group": "P-6m2", "share_of_atoms": 0.179, "formation_energy_eV_per_atom": -0.282, "structure_is_from": "our own calculations"}], "energy_above_that_mixture_meV_per_atom": 21}, "structure": {"cell": {"a": 9.096, "c": 21.957}, "sites": [["Ba", "6c", 0, 0, 0.2589], ["Ba", "18h", 0.1622, 0.8378, 0.0748], ["Ir", "3a", 0, 0, 0], ["Pt", "9e", 0.5, 0, 0]], "relaxed_in": "r²SCAN+rVV10", "before_relaxation": {"source": "a calculated one from the Alexandria database", "space_group": "R-3m", "cell": {"a": 9.271, "c": 22.113}, "sites": [["Ba", "6c", 0, 0, 0.2586], ["Ba", "18h", 0.1625, 0.8375, 0.075], ["Ir", "3a", 0, 0, 0], ["Pt", "9e", 0.5, 0, 0]]}}, "notes_on_the_results": {"notes": ["The strongest bonds, judged by their lengths, form layers, and the shortest contact between those is Ba–Ba at 4.78 Å.", "The relaxed crystal is itself among the listed phases, one from Alexandria.", "No lower state came from starting with parallel spins."]}, "run_times": {"relaxation_and_ground_state": ["The learned potential PET-MAD, first guess at the structure, which DFT may not use (12 atoms): 13 s on 4 vCPUs (AMD EPYC).", "Our DFT code, r²SCAN+rVV10 single point, 2 runs (12 atoms): 13 s (4×4×4 k-mesh, light settings) and 38 s (3×3×3 k-mesh, spin-polarised) on 4 vCPUs (AMD EPYC).", "Our DFT code, r²SCAN+rVV10 single point, 2 runs (12 atoms, 4×4×4 k-mesh, spin-polarised, light settings): 11 to 13 s each on 16 vCPUs (AMD EPYC).", "Our DFT code, r²SCAN+rVV10 relaxation, 2 runs (12 atoms): 14 s (6×6×6 k-mesh, 2 steps) and 15 s (80 k-points, 6 steps) on 16 vCPUs (AMD EPYC).", "Our DFT code, r²SCAN+rVV10 single point with band energies (12 atoms, 108 k-points, bands at 60 k-points): 18 s on 16 vCPUs (AMD EPYC).", "Our DFT code, r²SCAN+rVV10 single point with density of states (12 atoms, 50 k-points, 400-point k-mesh for the density of states): 12 s on 16 vCPUs (AMD EPYC).", "Our DFT code, r²SCAN+rVV10+SOC single point with density of states (12 atoms, 50 k-points, 400-point k-mesh for the density of states): 42 s on 16 vCPUs (AMD EPYC).", "Together these used 38 vCPU-minutes."]}}